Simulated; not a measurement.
{"formula": "Rb2LiBaBr5", "space_group": "Cmc2_1", "property": "band gap", "method": {"name": "HSE06, without phonons or spin–orbit coupling, but for the values that name the coupling", "program": "dft"}, "notes": ["The change that spin–orbit coupling makes to the gap is from HSE06 made self-consistent with it.", "Coordinates of k are in the reciprocal axes of the conventional cell."], "structure": {"cell": {"a": 4.684, "b": 19.211, "c": 13.905}, "sites": [["Rb", "4a", 0, 0.1021, 0], ["Rb", "4a", 0, 0.1297, 0.3443], ["Li", "4a", 0, 0.4644, 0.2726], ["Ba", "4a", 0, 0.1882, 0.6505], ["Br", "4a", 0, 0.0238, 0.6945], ["Br", "4a", 0, 0.2859, 0.9978], ["Br", "4a", 0, 0.3271, 0.3095], ["Br", "4a", 0, 0.3504, 0.6713], ["Br", "4a", 0, 0.4833, 0.9328]], "relaxed_in": "r²SCAN+rVV10", "starting_structure": "a calculated one from the Alexandria database"}, "values": {"band_gap_eV": 5.45, "gap_type": "indirect, but nearly direct", "valence_top_at": "Γ", "conduction_bottom_at": "zone-boundary point k = (0, 1, 0)", "least_direct_gap_eV": 5.47, "least_direct_gap_at": "zone-boundary point k = (0, 1, 0)", "band_gap_with_spin_orbit_eV": 5.31, "gap_type_with_spin_orbit": "indirect", "least_direct_gap_with_spin_orbit_eV": 5.34}, "ground_state": {"method": "r²SCAN+rVV10", "program": "dft", "energy_above_hull_meV_per_atom": 40, "band_gap_eV": 4.71, "magnetic_order": "none"}, "notes_on_the_results": {"on_the_method": {"known_error": "In our tests on ten ionic halides to which it gave 4 to 6 eV, HSE06 was 1.1 to 2.6 eV narrower than the measured band gap."}}, "run_times": {"this_property": ["HSE06 single point with band energies (18 atoms, 10 k-points, bands at 4 k-points): 33 s on 16 vCPUs (Intel Xeon).", "r²SCAN+SOC single point with band energies (18 atoms, 10 k-points, with a search for the band edges over many further k-points): 27 s on 16 vCPUs (Intel Xeon).", "HSE06+SOC single point with band energies (18 atoms, 10 k-points, bands at 1 k-point): 81 s on 32 vCPUs (Intel Xeon).", "r²SCAN single point, 2 runs (18 atoms): 28 s (20 k-points) and 46 s (80 k-points) on 4 vCPUs (Intel Xeon).", "r²SCAN single point with band energies (18 atoms, 20 k-points, bands at 54 k-points): 23 s on 16 vCPUs (Intel Xeon).", "r²SCAN single point with band energies (18 atoms, 20 k-points, bands at 10 k-points): 36 s on 4 vCPUs (Intel Xeon).", "Together these used 73 vCPU-minutes."]}}